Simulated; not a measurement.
{"formula": "Sc4ZrRh5", "space_group": "P4/mmm", "property": "plasma frequency and Fermi velocity", "method": {"name": "r²SCAN", "program": "The DFT code and BoltzTraP2 26.3.1", "known_error": "In our tests on 28 metals, its plasma frequencies missed the measured ones by 13% in the median and were mostly too high, most of all in the magnets Fe and FeSn, at 1.7 and 2.6 times the measured."}, "notes": ["BoltzTraP2 interpolated the bands from 814 irreducible k-points. The sums over the Fermi surface are at 300 K, without spin–orbit coupling. The plasma frequency is Drude's, unscreened. All electrons are taken to have one mean free path λ, which isn't calculated. Correlations that make electrons heavier are left out."], "structure": {"cell": {"a": 3.221, "c": 16.212}, "sites": [["Sc", "2g", 0, 0, 0.2036], ["Sc", "2g", 0, 0, 0.4011], ["Zr", "1a", 0, 0, 0], ["Rh", "1d", 0.5, 0.5, 0.5], ["Rh", "2h", 0.5, 0.5, 0.1002], ["Rh", "2h", 0.5, 0.5, 0.3009]], "relaxed_in": "r²SCAN", "starting_structure": "a calculated one from the Alexandria database"}, "values": {"plasma_frequency_eV": 4.07, "rms_fermi_velocity_1e5_m_per_s": 4.45, "resistivity_times_mean_free_path_1e-16_ohm_m2": 14.8, "lowest_plasma_frequency_eV": 3.72, "highest_plasma_frequency_eV": 4.68, "resistivity_times_mean_free_path_along_best_axis_1e-16_ohm_m2": 12.8, "resistivity_times_mean_free_path_along_worst_axis_1e-16_ohm_m2": 16.2}, "ground_state": {"method": "r²SCAN", "program": "dft", "energy_above_hull_meV_per_atom": 16, "magnetic_order": "none"}, "notes_on_the_results": {"notes": ["The plasma frequency is 3.72 eV in the ab plane and 4.68 along c, with a root mean square of 4.07. On their own k-mesh, these sums have 0.54 states per eV and atom at the Fermi level.", "The resistivity times λ is 16.2 × 10⁻¹⁶ Ω m² in the ab plane and 12.8 along c, with a harmonic mean of 14.8."]}, "run_times": {"this_property": ["r²SCAN single point with band energies (10 atoms, 288 k-points, bands at 56 k-points): 20 s on 4 vCPUs (AMD EPYC).", "r²SCAN single point with band energies, 6 runs (10 atoms, 288 k-points): from 10 s (bands at 132 k-points) to 23 s (bands at 814 k-points) on 16 vCPUs (AMD EPYC), summing to 97 s.", "BoltzTraP2, band interpolation and Boltzmann transport, 4 runs (10 atoms, 10 bands): from 9 s (56 irreducible k-points) to 12 s (814 irreducible k-points) on 4 vCPUs (Intel Xeon), summing to 41 s.", "Together these used 30 vCPU-minutes."]}}